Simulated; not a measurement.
{"series": "Ions by the loss of H from CH₄₋ₙFₙ, in the gas", "what_changes": "the number of H ligands that F replaces, n", "about": "These values are gathered from the members' own records, and the series may have further members that aren't given here. A pair of members is compared in the methods that have both. The methods disagree on it if two put it in opposite orders, each by more than any stated margin, and it's otherwise too close to tell if one is within that margin. Signs are counted likewise. A percentage is null where the mean size is within the margin. Agreement between methods doesn't show that they're right.", "quantities": [{"quantity": "the threshold at 0 K of dissociative attachment, with the electron on what is lost, in eV", "methods_and_checks": ["A threshold is the least energy that an electron has to bring for the parts at rest, with no barrier or resonance calculated, and a negative one means that the step gives out energy. Single points in PySCF, in a triple-zeta basis with diffuse functions (quadruple zeta for CCSD(T)), on ωB97X-D3(BJ) structures, with a shared spin–orbit shift and, unless the value is vertical, zero-point energy. A member may never have been made. Each ion has the lowest form that any start reached. Other isomers weren't searched for, and may lie lower. Thresholds of attachment aren't checked against measurements."], "members": [{"member": "e⁻ + CH4 → CH3 + H⁻", "ωB97M-V": 3.69, "PBE0-D3(BJ)": 3.74, "r²SCAN-D4": 3.57, "B2GP-PLYP-D3(BJ)": 3.85, "CCSD(T)": 3.71}, {"member": "e⁻ + CH3F → CH2F + H⁻", "ωB97M-V": 3.51, "PBE0-D3(BJ)": 3.54, "r²SCAN-D4": 3.38, "B2GP-PLYP-D3(BJ)": 3.69, "CCSD(T)": 3.57}, {"member": "e⁻ + CH2F2 → CHF2 + H⁻", "ωB97M-V": 3.53, "PBE0-D3(BJ)": 3.53, "r²SCAN-D4": 3.38, "B2GP-PLYP-D3(BJ)": 3.7, "CCSD(T)": 3.6}, {"member": "e⁻ + CHF3 → CF3 + H⁻", "ωB97M-V": 3.77, "PBE0-D3(BJ)": 3.74, "r²SCAN-D4": 3.58, "B2GP-PLYP-D3(BJ)": 3.91, "CCSD(T)": 3.82}], "agreement": {"margin": 0.05, "all methods": {"on_each_member's_sign": {"agree": 4, "disagree": 0}, "on_each_pair's_order": {"agree": 4, "disagree": 0, "too_close_to_tell": 2}}, "PBE0-D3(BJ) against ωB97M-V": {"on_each_member's_sign": {"agree": 4, "disagree": 0}, "on_each_pair's_order": {"agree": 4, "disagree": 0, "too_close_to_tell": 2}, "mean_difference": 0.0125, "mean_absolute_difference_as_percent_of_the_mean_size": 0.8, "mean_absolute_difference_in_changes_between_members_as_percent_of_their_mean_size": 28.7}, "r²SCAN-D4 against ωB97M-V": {"on_each_member's_sign": {"agree": 4, "disagree": 0}, "on_each_pair's_order": {"agree": 4, "disagree": 0, "too_close_to_tell": 2}, "mean_difference": -0.147, "mean_absolute_difference_as_percent_of_the_mean_size": 4.1, "mean_absolute_difference_in_changes_between_members_as_percent_of_their_mean_size": 24.5}, "B2GP-PLYP-D3(BJ) against ωB97M-V": {"on_each_member's_sign": {"agree": 4, "disagree": 0}, "on_each_pair's_order": {"agree": 5, "disagree": 0, "too_close_to_tell": 1}, "mean_difference": 0.163, "mean_absolute_difference_as_percent_of_the_mean_size": 4.5, "mean_absolute_difference_in_changes_between_members_as_percent_of_their_mean_size": 13.8}, "CCSD(T) against ωB97M-V": {"on_each_member's_sign": {"agree": 4, "disagree": 0}, "on_each_pair's_order": {"agree": 5, "disagree": 0, "too_close_to_tell": 1}, "mean_difference": 0.05, "mean_absolute_difference_as_percent_of_the_mean_size": 1.4, "mean_absolute_difference_in_changes_between_members_as_percent_of_their_mean_size": 17.0}}}, {"quantity": "the threshold at 0 K of dissociative ionisation, in eV", "methods_and_checks": ["A threshold is the least energy that an electron has to bring for the parts at rest, with no barrier or resonance calculated, and a negative one means that the step gives out energy. Single points in PySCF, in a triple-zeta basis with diffuse functions (quadruple zeta for CCSD(T)), on ωB97X-D3(BJ) structures, with a shared spin–orbit shift and, unless the value is vertical, zero-point energy. A member may never have been made. Each ion has the lowest form that any start reached. Other isomers weren't searched for, and may lie lower. The check that follows covers only the members that are marked as within it. On 16 measured thresholds of dissociative ionisation (of halomethanes, three hydrides and three carbonyls), ωB97M-V is off by a mean of 0.25 eV (2.1%), which passes the limit of 3% that was set beforehand, as do its trends."], "members": [{"member": "e⁻ + CH4 → CH3⁺ + H + 2 e⁻", "note": "It's within the check.", "ωB97M-V": 14.19, "PBE0-D3(BJ)": 14.32, "r²SCAN-D4": 14.4, "B2GP-PLYP-D3(BJ)": 14.14, "CCSD(T)": 14.24}, {"member": "e⁻ + CH3F → CH2F⁺ + H + 2 e⁻", "note": "It's within the check.", "ωB97M-V": 13.22, "PBE0-D3(BJ)": 13.28, "r²SCAN-D4": 13.31, "B2GP-PLYP-D3(BJ)": 13.21, "CCSD(T)": 13.28}, {"member": "e⁻ + CH2F2 → CHF2⁺ + H + 2 e⁻", "note": "It's within the check.", "ωB97M-V": 12.89, "PBE0-D3(BJ)": 12.9, "r²SCAN-D4": 12.88, "B2GP-PLYP-D3(BJ)": 12.92, "CCSD(T)": 12.99}, {"member": "e⁻ + CHF3 → CF3⁺ + H + 2 e⁻", "note": "It's within the check.", "ωB97M-V": 13.44, "PBE0-D3(BJ)": 13.4, "r²SCAN-D4": 13.38, "B2GP-PLYP-D3(BJ)": 13.49, "CCSD(T)": 13.58}], "agreement": {"margin": 0.05, "all methods": {"on_each_member's_sign": {"agree": 4, "disagree": 0}, "on_each_pair's_order": {"agree": 6, "disagree": 0}}, "PBE0-D3(BJ) against ωB97M-V": {"on_each_member's_sign": {"agree": 4, "disagree": 0}, "on_each_pair's_order": {"agree": 6, "disagree": 0}, "mean_difference": 0.04, "mean_absolute_difference_as_percent_of_the_mean_size": 0.4, "mean_absolute_difference_in_changes_between_members_as_percent_of_their_mean_size": 13.6}, "r²SCAN-D4 against ωB97M-V": {"on_each_member's_sign": {"agree": 4, "disagree": 0}, "on_each_pair's_order": {"agree": 6, "disagree": 0}, "mean_difference": 0.0575, "mean_absolute_difference_as_percent_of_the_mean_size": 0.7, "mean_absolute_difference_in_changes_between_members_as_percent_of_their_mean_size": 22.1}, "B2GP-PLYP-D3(BJ) against ωB97M-V": {"on_each_member's_sign": {"agree": 4, "disagree": 0}, "on_each_pair's_order": {"agree": 6, "disagree": 0}, "mean_difference": 0.005, "mean_absolute_difference_as_percent_of_the_mean_size": 0.3, "mean_absolute_difference_in_changes_between_members_as_percent_of_their_mean_size": 8.3}, "CCSD(T) against ωB97M-V": {"on_each_member's_sign": {"agree": 4, "disagree": 0}, "on_each_pair's_order": {"agree": 6, "disagree": 0}, "mean_difference": 0.0875, "mean_absolute_difference_as_percent_of_the_mean_size": 0.7, "mean_absolute_difference_in_changes_between_members_as_percent_of_their_mean_size": 7.5}}}, {"quantity": "the threshold at 0 K of dissociative attachment, with the electron on what remains, in eV", "methods_and_checks": ["A threshold is the least energy that an electron has to bring for the parts at rest, with no barrier or resonance calculated, and a negative one means that the step gives out energy. Single points in PySCF, in a triple-zeta basis with diffuse functions (quadruple zeta for CCSD(T)), on ωB97X-D3(BJ) structures, with a shared spin–orbit shift and, unless the value is vertical, zero-point energy. A member may never have been made. Each ion has the lowest form that any start reached. Other isomers weren't searched for, and may lie lower. Thresholds of attachment aren't checked against measurements."], "members": [{"member": "e⁻ + CH4 → CH3⁻ + H", "ωB97M-V": 4.4, "PBE0-D3(BJ)": 4.4, "r²SCAN-D4": 4.38, "B2GP-PLYP-D3(BJ)": 4.41, "CCSD(T)": 4.38}, {"member": "e⁻ + CH3F → CH2F⁻ + H", "ωB97M-V": 4.05, "PBE0-D3(BJ)": 4.11, "r²SCAN-D4": 4.07, "B2GP-PLYP-D3(BJ)": 4.1, "CCSD(T)": 4.1}, {"member": "e⁻ + CH2F2 → CHF2⁻ + H", "ωB97M-V": 3.54, "PBE0-D3(BJ)": 3.64, "r²SCAN-D4": 3.59, "B2GP-PLYP-D3(BJ)": 3.61, "CCSD(T)": 3.61}, {"member": "e⁻ + CHF3 → CF3⁻ + H", "ωB97M-V": 2.69, "PBE0-D3(BJ)": 2.82, "r²SCAN-D4": 2.76, "B2GP-PLYP-D3(BJ)": 2.77, "CCSD(T)": 2.77}], "agreement": {"margin": 0.05, "all methods": {"on_each_member's_sign": {"agree": 4, "disagree": 0}, "on_each_pair's_order": {"agree": 6, "disagree": 0}}, "PBE0-D3(BJ) against ωB97M-V": {"on_each_member's_sign": {"agree": 4, "disagree": 0}, "on_each_pair's_order": {"agree": 6, "disagree": 0}, "mean_difference": 0.0725, "mean_absolute_difference_as_percent_of_the_mean_size": 2.0, "mean_absolute_difference_in_changes_between_members_as_percent_of_their_mean_size": 7.6}, "r²SCAN-D4 against ωB97M-V": {"on_each_member's_sign": {"agree": 4, "disagree": 0}, "on_each_pair's_order": {"agree": 6, "disagree": 0}, "mean_difference": 0.03, "mean_absolute_difference_as_percent_of_the_mean_size": 1.1, "mean_absolute_difference_in_changes_between_members_as_percent_of_their_mean_size": 5.3}, "B2GP-PLYP-D3(BJ) against ωB97M-V": {"on_each_member's_sign": {"agree": 4, "disagree": 0}, "on_each_pair's_order": {"agree": 6, "disagree": 0}, "mean_difference": 0.0525, "mean_absolute_difference_as_percent_of_the_mean_size": 1.4, "mean_absolute_difference_in_changes_between_members_as_percent_of_their_mean_size": 4.1}, "CCSD(T) against ωB97M-V": {"on_each_member's_sign": {"agree": 4, "disagree": 0}, "on_each_pair's_order": {"agree": 6, "disagree": 0}, "mean_difference": 0.045, "mean_absolute_difference_as_percent_of_the_mean_size": 1.5, "mean_absolute_difference_in_changes_between_members_as_percent_of_their_mean_size": 5.7}}}]}